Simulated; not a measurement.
{"formula": "MoTe2", "space_group": "P6_3/mmc", "property": "a dopant's or impurity's charge states, levels and formation energy", "of": {"defect": "Si on Te's site"}, "series": ["Guests on Te's site in MoTe2 (P6_3/mmc)", "Si on Te's site in different crystals"], "results": {"r²SCAN+rVV10": {"method": {"name": "r²SCAN+rVV10 supercell at one k-point, searched from several starting structures in PBEsol, corrected for its size, and set against HSE06's band edges, with the energies of the states that are stable or nearly so from a larger supercell of 114 atoms at four k-points", "program": "VASP 6.6.1 for the supercells and the alignment of the band edges, and our DFT code for the host's permittivities, gap in HSE06 and competing phases, with our own scripts for the search, the relaxations and the size correction", "known_error": "As it's run here, against 16 measured levels of s and p elements on a site (12 in Si or Ge), this method was 0.09 eV off on average, or 7% of the gap (34% at worst), where guessing mid-gap is 31% off. That passed our mark. It gave no value for 2 more. The tests of the method as it's run here weren't blind: the calculation, and our rules for which values count, were refined after results on those cases had been seen, though nothing was fitted to them. Formation energies were checked only for 8 interstitial 3d metals in Si, and were 0.43 eV (16%) from measured ones on average, and mostly too low.", "formation_energies": "They are VASP's, all lowered by 0.01 eV, which is our DFT code's difference from it on single points at a charge of 0, each with its own elements. That is because VASP's PAW files here are lighter."}, "values": {"host_band_gap_in_HSE06_eV": 1.19, "stable_charges": [0, -1], "transition_levels": [{"charges": "0/-1", "above_valence_band_eV": 0.97, "below_conduction_band_eV": 0.22}], "formation_energy_with_fermi_level_at_valence_band_top_eV": {"0": 1.92, "-1": 2.9, "-2": 4.26}, "formation_energy_with_fermi_level_in_mid_gap_eV": 1.92, "growth_for_these_energies": {"favours_the_defect": "most", "chemical_potentials_from_elements_at_0_K_eV": {"Si": -0.59, "Te": -0.3}, "in_equilibrium_with": ["solid MoSi₂ from the Materials Project"]}, "unpaired_electrons": {"0": 0, "-1": 1}, "capture_of_a_carrier": {"check_of_the_relaxation_energy": {"method": "r²SCAN+rVV10 in VASP, on its own structures, corrected for each cell's size", "in_the_first_supercell_at_one_k_point_eV": 0.36, "in_114_atoms_with_four_k_points_eV": 0.35}, "charge_before": -1, "captures": "hole", "zero_phonon_line_eV": 0.97, "relaxation_energy_eV": 0.36, "mean_phonon_energy_meV": 21, "huang_rhys_factor": 17.0, "classical_barrier_to_nonradiative_capture_eV": 0.26, "emission_peak_if_radiative_eV": 0.61, "emission_width_at_300_K_eV": 0.33}}, "bader_charges": {"method": "Bader's partition of r²SCAN+rVV10's density in our DFT code, on VASP's structures and spins, in units of e. They are usually much smaller than formal charges.", "by_the_cell's_charge": {"0": {"guest": 0.1, "atom_that_it_replaces": -0.34, "nearest_neighbours": [{"element": "Mo", "count": 3, "mean_charge": 0.54, "in_the_perfect_crystal": 0.68}, {"element": "Te", "count": 1, "mean_charge": -0.29, "in_the_perfect_crystal": -0.34}]}, "−1": {"guest": -0.07, "atom_that_it_replaces": -0.34, "nearest_neighbours": [{"element": "Mo", "count": 3, "mean_charge": 0.55, "in_the_perfect_crystal": 0.68}]}}}, "second_code": {"method": "Our DFT code repeated the stable states in r²SCAN+rVV10 as single points on VASP's structures and spins, with its own PAW files and its own energies of the elements. It then searched each for a lower electronic state, with the spin free and the atoms held. The structures, the band edges, any change in a larger supercell and any hydrogen-like estimate are taken from the first calculation, so those aren't checked.", "levels_above_valence_band": {"(0/−1)": {"VASP_eV": 0.97, "dft_eV": 0.99, "difference_as_percent_of_the_gap": 1.4}}, "formation_energy_from_the_elements_in_mid_gap": {"VASP_eV": 1.64, "dft_eV": 1.64, "difference_as_percent": -0.3}, "search_by_charge": {"0": "It found no state more than 0.05 eV lower.", "−1": "It found no state more than 0.05 eV lower."}}}, "HSE06": {"method": {"name": "HSE06 supercell at one k-point, with the atoms relaxed from where r²SCAN+rVV10 left them after a search in PBEsol, and corrected for its size, with r²SCAN+rVV10's changes of energy in a larger supercell of 114 atoms at four k-points", "program": "Our DFT code, after the semilocal runs in VASP 6.6.1, with our own scripts for the search, the relaxations and the size correction", "known_error": "As it's run here, against 18 measured levels of s and p elements on a site (13 in Si or Ge), this method was 0.08 eV off on average, or 9% of the gap (36% at worst), and mostly too high, where guessing mid-gap is 32% off. That passed our mark. The tests of the method as it's run here weren't blind: the calculation, and our rules for which values count, were refined after results on those cases had been seen, though nothing was fitted to them."}, "values": {"host_band_gap_eV": 1.21, "stable_charges": [0, -1], "transition_levels": [{"charges": "0/-1", "above_valence_band_eV": 0.99, "below_conduction_band_eV": 0.22}]}}, "DD-RSH-CAM": {"method": {"name": "DD-RSH-CAM supercell at one k-point, with the atoms relaxed from where r²SCAN+rVV10 left them after a search in PBEsol, and corrected for its size, with r²SCAN+rVV10's changes of energy in a larger supercell of 114 atoms at four k-points", "program": "Our DFT code, after the semilocal runs in VASP 6.6.1, with our own scripts for the search, the relaxations and the size correction", "known_error": "As it's run here, against 16 measured levels of s and p elements on a site (13 in Si or Ge), this method was 0.10 eV off on average, or 10% of the gap (42% at worst), and mostly too high, where guessing mid-gap is 31% off. That passed our mark. It gave no value for 2 more. The tests of the method as it's run here weren't blind: the calculation, and our rules for which values count, were refined after results on those cases had been seen, though nothing was fitted to them."}, "values": {"host_band_gap_eV": 1.14, "stable_charges": [0, -1], "transition_levels": [{"charges": "0/-1", "above_valence_band_eV": 0.98, "below_conduction_band_eV": 0.16}]}}}, "formation_energy_from_the_elements_in_mid_gap": {"about": "The guest comes from its element at 0 K, and any atom that it replaces returns to its own, so no compound limits their chemical potentials. The Fermi level is in the middle of HSE06's gap, and each method has its own lowest charge there. The elements have r²SCAN's structures and magnetic orders in each method, but for weak moments and moves worth under 0.05 eV, and any change that r²SCAN found in a larger supercell is added in each. Unless it's noted otherwise, the r²SCAN and rev-vdW-DF2 values are VASP's, shifted by our DFT code's difference from it on single points in r²SCAN. The HSE06 value comes from the same code and supercells as its levels, with no dispersion forces. The rev-vdW-DF2 value comes from single points in VASP on r²SCAN's structures and spins, at each charge within 0.5 eV of the lowest in r²SCAN. HSE06's and rev-vdW-DF2's formation energies haven't been checked against measurements.", "r²SCAN+rVV10": {"program": "VASP, shifted towards our DFT code", "charge": 0, "energy_eV": 1.64}, "HSE06": {"program": "our DFT code", "charge": 0, "energy_eV": 1.52, "by_charge_with_fermi_level_at_valence_band_top_eV": {"0": 1.52, "−1": 2.51}}, "rev-vdW-DF2": {"program": "VASP, shifted towards our DFT code", "charge": 0, "energy_eV": 1.52}, "agreement": {"on_the_sign": "they agree", "spread_eV": 0.12, "spread_as_percent_of_the_mean_size": 8}}, "explaining_quantities": {"about": "These are for the first supercell, and the charges that came out stable, except those whose energy is only an estimate. Each functional relaxes from the last one's structure, and stops once it's predicted to gain under 8 meV more (16 in r²SCAN, after its first step), so distances may be a few hundredths of an Å off its own minimum, or still the last one's. One k-point can split bonds that should be equal, by as much as 6% for a soft centre in a narrow gap, and so a splitting of that size doesn't show a real distortion. A guest's move off its site may be false too. Orbitals are Kohn–Sham ones at the supercell's one k-point, which misses the band edges, and count from that functional's own valence-band top with no correction for the cell's charge, so they aren't transition levels. The nearest atoms needn't all be bonded.", "host_band_edges_on_r²SCAN+rVV10's_structure_with_the_mean_potentials_aligned": {"r²SCAN+rVV10": {"valence_band_top_eV": 0.0, "conduction_band_bottom_eV": 0.86}, "HSE06": {"valence_band_top_eV": -0.25, "conduction_band_bottom_eV": 0.94}}, "host_static_permittivity_in_r²SCAN_principal_values": [8.9, 20.4, 20.4], "r²SCAN+rVV10": {"moments_and_shares": "within VASP's atomic spheres", "nearest_atoms_of_the_replaced_atom_Å": {"Mo": [2.71, 2.72, 2.72]}, "by_charge": {"0": {"no_atom_moved_in_this_functional": true, "nearest_atoms_Å": {"Mo": [2.46, 2.47, 2.47], "Te": [2.66]}, "guest_off_its_site_Å": 0.75, "largest_move_of_a_host_atom_Å": 0.2, "the_cell's_moment_μB": 0, "highest_filled_orbital": {"eV": -0.13, "percent_on_the_guest": 1}, "lowest_empty_orbital": {"eV": 1.05, "percent_on_the_guest": 3}}, "-1": {"no_atom_moved_in_this_functional": true, "nearest_atoms_Å": {"Mo": [2.47, 2.49, 2.49]}, "guest_off_its_site_Å": 0.34, "largest_move_of_a_host_atom_Å": 0.08, "the_cell's_moment_μB": 1, "moment_on_the_guest_μB": 0.19, "highest_filled_orbital": {"eV": 0.43, "percent_on_the_guest": 15}, "lowest_empty_orbital": {"eV": 1.08, "percent_on_the_guest": 7}}}}, "HSE06": {"moments_and_shares": "Hirshfeld's and Voronoi's, in our DFT code", "nearest_atoms_of_the_replaced_atom_Å": {"Mo": [2.7, 2.71, 2.71]}, "by_charge": {"0": {"no_atom_moved_in_this_functional": true, "nearest_atoms_Å": {"Mo": [2.45, 2.46, 2.46], "Te": [2.61]}, "guest_off_its_site_Å": 0.75, "largest_move_of_a_host_atom_Å": 0.2, "the_cell's_moment_μB": 0, "highest_filled_orbital": {"eV": -0.15, "percent_on_the_guest": 1}, "lowest_empty_orbital": {"eV": 1.42, "percent_on_the_guest": 3}}, "-1": {"no_atom_moved_in_this_functional": true, "nearest_atoms_Å": {"Mo": [2.46, 2.47, 2.48]}, "guest_off_its_site_Å": 0.34, "largest_move_of_a_host_atom_Å": 0.08, "the_cell's_moment_μB": 1, "moment_on_the_guest_μB": 0.42, "highest_filled_orbital": {"eV": 0.46, "percent_on_the_guest": 27}, "lowest_empty_orbital": {"eV": 1.46, "percent_on_the_guest": 13}}}}, "DD-RSH-CAM": {"moments_and_shares": "Hirshfeld's and Voronoi's, in our DFT code", "nearest_atoms_of_the_replaced_atom_Å": {"Mo": [2.7, 2.71, 2.71]}, "by_charge": {"0": {"no_atom_moved_in_this_functional": true, "nearest_atoms_Å": {"Mo": [2.45, 2.46, 2.46], "Te": [2.62]}, "guest_off_its_site_Å": 0.75, "largest_move_of_a_host_atom_Å": 0.2, "the_cell's_moment_μB": 0, "highest_filled_orbital": {"eV": -0.13, "percent_on_the_guest": 2}, "lowest_empty_orbital": {"eV": 1.36, "percent_on_the_guest": 4}}, "-1": {"no_atom_moved_in_this_functional": true, "nearest_atoms_Å": {"Mo": [2.46, 2.48, 2.48]}, "guest_off_its_site_Å": 0.34, "largest_move_of_a_host_atom_Å": 0.08, "the_cell's_moment_μB": 1, "moment_on_the_guest_μB": 0.39, "highest_filled_orbital": {"eV": 0.48, "percent_on_the_guest": 28}, "lowest_empty_orbital": {"eV": 1.37, "percent_on_the_guest": 17}}}}}, "structure": {"host": {"relaxed_in": "r²SCAN+rVV10", "relaxed_by": "our DFT code", "cell": {"a": 3.542, "c": 14.181}, "sites": [["Mo", "2c", "1/3", "2/3", 0.25], ["Te", "4f", "1/3", "2/3", 0.6235]], "starting_structure": "a measured one from the Crystallography Open Database"}, "defect_in_r²SCAN+rVV10": {"supercell_vectors_Å": [[10.627, 0.0, 0.0], [5.313, 9.203, 0.0], [0.0, 0.0, 14.181]], "the_16_nearest_atoms_from_the_guest_by_charge_Å": {"0": [["Mo", -1.94, -1.12, 1.01], ["Mo", 1.94, -1.13, 1.02], ["Mo", -0.01, 2.25, 1.02], ["Te", 0.0, 0.0, 2.66], ["Te", 3.52, -0.01, -0.85], ["Te", 1.76, 3.05, -0.86], ["Te", -1.77, 3.05, -0.86], ["Te", 1.75, -3.06, -0.86], ["Te", -3.53, -0.01, -0.86], ["Te", -1.77, -3.05, -0.86], ["Mo", 0.0, -3.95, 0.99], ["Mo", -3.42, 1.97, 0.99], ["Mo", 3.44, 1.98, 0.98], ["Te", 3.56, 0.01, 2.85], ["Te", 1.79, 3.08, 2.85], ["Te", -3.57, -0.01, 2.85]], "-1": [["Mo", -1.76, -1.01, 1.42], ["Mo", 1.77, -1.01, 1.42], ["Mo", 0.0, 2.05, 1.42], ["Te", 0.0, 0.0, 3.22], ["Te", 1.75, -3.04, -0.39], ["Te", 3.51, 0.0, -0.39], ["Te", -1.76, -3.04, -0.39], ["Te", 1.75, 3.04, -0.39], ["Te", -3.51, 0.0, -0.39], ["Te", -1.76, 3.04, -0.39], ["Mo", 0.0, -4.09, 1.4], ["Te", -1.75, -1.0, -3.83], ["Mo", -3.55, 2.06, 1.4], ["Mo", 3.55, 2.06, 1.39], ["Te", 1.77, -1.01, -3.83], ["Te", 0.01, 2.04, -3.83]]}}}, "notes": {"on all the methods": ["Charges from +2 to −2 were calculated, in a supercell of 54 atoms whose images lie 10.6 Å apart. There, at one mean-value k-point, away from Γ, VASP relaxed 34 defect structures with PBEsol, and then, with r²SCAN+rVV10, the best at each charge that the defect held. A relaxation stops, often at its first step in the second functional, once it is predicted to gain under 4 meV more in the first or 8 meV in the second (16 after its first step), and that gain is counted. One that runs out of steps may have up to 50 meV left. The size correction (after Kumagai and Oba) uses a static permittivity of 9 to 20 by axis. That correction takes the crystal as uniform, and served for the search's comparisons of sites, structures and spins in PBEsol and r²SCAN+rVV10, and for relaxation energies. For the formation energies and levels it was then replaced, in each functional and supercell, by a like correction for a Gaussian charge in a stack of dielectric slabs, one for each layer, with 0.5 Å of vacuum between them and the same overall permittivities. That includes a dipole across the nearest gap between layers, whose size was matched to the far atoms' potentials. None of the tests against measurements used the slabs. Of the structures in PBEsol, 12 began from random distortions, at charges of 0, −1 and −2. Where PBEsol left other forms near the best there, the lowest few were relaxed in r²SCAN+rVV10 too. Last, four in PBEsol began from the best structure of a nearby charge. That stage found no clearly lower state that is counted.", "Each layer's mean position in its plane was held, since in a supercell one defect can make whole layers slide, as it couldn't in a large crystal. No sure result came of the search for a distortion that traps a hole at a charge of −2, so a lower state at a charge of −1 may have been missed.", "Only the nearest neighbours are listed, so longer bonds may be left out.", "Every value leaves out spin–orbit coupling, which in r²SCAN+rVV10 hardly changes the host's gap.", "The host was relaxed with its symmetry kept. On a coarser k-mesh that both codes took, VASP's gap with the supercell's PAW files differs from our DFT code's in HSE06 by −0.004 eV (−0.3%), and in DD-RSH-CAM by +0.008 eV (+0.7%).", "DD-RSH-CAM's share of exact exchange comes from the electronic permittivity in r²SCAN, and wasn't made self-consistent. Fitted to the screening in the random-phase approximation on r²SCAN's bands, its inverse range is 1.32 Å⁻¹.", "The search can still miss a lower structure. In 91 settled defects of a random sample, twelve further random starting structures at each charge that they held lowered the least energy at some Fermi level by over 0.1 eV in 11, in r²SCAN's first supercell. The median of those falls was 0.4 eV (17% of the gap), and the largest 1.9 eV. Counting unstable charges too, 27 of 424 states fell by over 0.1 eV. This record's values include no such further random structures.", "To scale any error here, 0.1 eV is 8.4% of this crystal's gap in HSE06. The tests and other runs of ours that the methods' notes cite mostly used earlier builds of the programs."], "on r²SCAN+rVV10": ["Aligned by the mean electrostatic potential, HSE06's valence-band top lies 0.25 eV below r²SCAN+rVV10's, and its conduction-band bottom 0.08 eV above r²SCAN+rVV10's, whose gap is 0.86 eV with the supercell's settings. Unless it is said below, a deep level stays put while those edges move, so its depth changes by that edge's shift.", "With r²SCAN+rVV10, VASP also relaxed the states that are stable or nearly so in a larger supercell, of 114 atoms whose images lie 15.4 Å apart, and corrected them likewise. That changed their energies by +0.02 eV at 0, −0.02 eV at −1 and −0.01 eV at −2. In that cell they and the perfect crystal were last relaxed with four k-points in place of one, which by itself changed their energies by up to 0.01 eV, except that a state with a trapped or a widely spread carrier kept one, and takes that change from a state without it. The results include those changes, while the structures and the relaxation that follows a capture are the first cell's. Any other charge takes the change of the nearest one that was repeated. Counting from the valence-band top, the first cell alone gave (0/−1) at 1.01 eV.", "Where one more hole or electron leaves the structure and the other spins much as they were, the number of such carriers that are taken to move with their band edge grows by at most one, and beyond the stable charges it doesn't fall. ", "At a charge of −1, with one unpaired electron and 56% of the atoms' spin on one Si and two Mo, it has 3 Mo at 2.48 Å, where Te had 3 Mo at 2.72 Å, and lies 0.3 Å off the site. At a charge of 0, it has 3 Mo at 2.46 Å and 1 Te at 2.66 Å, where Te had 3 Mo at 2.72 Å, and lies 0.8 Å off the site.", "At a charge of −1 the defect can capture a hole from the valence-band top, which frees 0.97 eV. The atoms then move, by 6.6 amu^½ Å in mass-weighted distance, and give 0.36 eV to phonons, so the emission peaks at 0.61 eV. By the forces that set off that motion, the phonons' mean energy is 21 meV, and so the Huang–Rhys factor is 17. That makes the band 0.21 eV wide at half its height in the cold, and 0.33 eV at 300 K. The two states' parabolas cross 0.26 eV up, which is the classical barrier to capture without light. Any error in HSE06's gap passes into these energies. Stiff modes rule the phonons' mean energy, so the Huang–Rhys factor is a lower bound. In our tests of an earlier version of this method in GaN, emission peaks were 0.15 to 0.9 eV too low, or 4 to 26% of its gap.", "At a charge of −2, where it isn't stable, the last carriers may be the band's own, which only so small a cell holds near the defect.", "The chemical potentials rest on energies at 0 K in r²SCAN+rVV10, by our DFT code, of the elements, the host and any competing phases, each relaxed within its symmetry and searched for lower magnetic states in small cells. Those phases were picked from lists of known and predicted crystals by earlier calculations and learned potentials' estimates, so one may have been missed. Unmeasured cells that seem to be only the host with a little of the guest weren't counted.", "The formation energy depends only on the difference between the two chemical potentials, and other pairs may give the same."], "on HSE06": ["Our DFT code then relaxed the perfect cell and three of the defect's structures in HSE06, on the same lattice but without dispersion forces. The perfect cell's atoms moved by up to 0.02 Å, which gained 0.13 eV, and the defect's structures were given the same moves beforehand. The valence-band top and the gap of 1.21 eV are HSE06's by our DFT code for the crystal's own cell, whose atoms were relaxed likewise, but on a k-mesh and with its symmetry kept. That widened the gap by 0.02 eV.", "At each structure's end our DFT code searched for a lower electronic state, with the net spin free. The atoms were held in that search, so it can miss a state that is lower only once they have moved. For the states that count it found none more than 0.03 eV lower.", "With r²SCAN+rVV10, VASP also relaxed the states that are stable or nearly so in a larger supercell, of 114 atoms whose images lie 15.4 Å apart, and corrected them likewise. That changed their energies by +0.02 eV at 0, −0.02 eV at −1 and −0.01 eV at −2. In that cell they and the perfect crystal were last relaxed with four k-points in place of one, which by itself changed their energies by up to 0.01 eV, except that a state with a trapped or a widely spread carrier kept one, and takes that change from a state without it. HSE06 wasn't run in that cell, and its energies at those charges are given the same changes. Any other charge takes the change of the nearest one that was repeated.", "As the Fermi level rises through the gap, the defect's charge goes from 0 to −1. (0/−1) lies 0.99 eV above the valence-band top and 0.22 eV below the conduction-band bottom. No positive state was found to be stable in the gap.", "Counting from the valence-band top, the study from r²SCAN+rVV10's energies, in HSE06's gap of 1.19 eV on r²SCAN's structure, has (0/−1) at 0.97 eV.", "At a charge of −1, with one unpaired electron and 47% of the atoms' spin on one Si and one Mo, it has 3 Mo at 2.47 Å, where Te had 3 Mo at 2.71 Å, and lies 0.3 Å off the site. At a charge of 0, it has 3 Mo at 2.45 Å and 1 Te at 2.61 Å, where Te had 3 Mo at 2.71 Å, and lies 0.8 Å off the site.", "The defect's own relaxation in HSE06 gained 0.00 eV at 0, 0.00 eV at −1 and 0.00 eV at −2.", "At a charge of −1 the defect can capture a hole from the valence-band top, which frees 0.99 eV. The atoms then move, by 6.6 amu^½ Å in mass-weighted distance, and give 0.45 eV to phonons, so the emission peaks at 0.54 eV. By the forces that set off that motion, the phonons' mean energy is 21 meV, and so the Huang–Rhys factor is 21. That makes the band 0.23 eV wide at half its height in the cold, and 0.37 eV at 300 K. The two states' parabolas cross 0.16 eV up, which is the classical barrier to capture without light. Any error in HSE06's gap passes into these energies. Stiff modes rule the phonons' mean energy, so the Huang–Rhys factor is a lower bound. This hybrid's light, as it's calculated here, wasn't checked against measurement."], "on DD-RSH-CAM": ["Our DFT code then relaxed the perfect cell and three of the defect's structures in DD-RSH-CAM, on the same lattice but without dispersion forces. The perfect cell's atoms moved by up to 0.02 Å, which gained 0.09 eV, and the defect's structures were given the same moves beforehand. The valence-band top and the gap of 1.14 eV are DD-RSH-CAM's by our DFT code for the crystal's own cell, whose atoms were relaxed likewise, but on a k-mesh and with its symmetry kept. That widened the gap by 0.01 eV. DD-RSH-CAM's share of exact exchange falls from 100% at short range to 6% at long range, which is the inverse of the crystal's electronic permittivity, and is half way between at 0.4 Å. Where a band edge is made of d levels whose shell isn't full, DD-RSH-CAM's gap can be far too wide: by 1 to 3 eV in the monoxides from MnO to NiO (Liu et al., 2020, J. Phys.: Condens. Matter 32, 015502). In our tests it is 0.7 eV too wide in TiO₂, whose shell is empty, and in LiCoO₂, whose cobalt has no moment, it is 6.5 eV where HSE06 gives 4.2.", "At each structure's end our DFT code searched for a lower electronic state, with the net spin free. The atoms were held in that search, so it can miss a state that is lower only once they have moved. For the states that count it found none more than 0.03 eV lower.", "With r²SCAN+rVV10, VASP also relaxed the states that are stable or nearly so in a larger supercell, of 114 atoms whose images lie 15.4 Å apart, and corrected them likewise. That changed their energies by +0.02 eV at 0, −0.02 eV at −1 and −0.01 eV at −2. In that cell they and the perfect crystal were last relaxed with four k-points in place of one, which by itself changed their energies by up to 0.01 eV, except that a state with a trapped or a widely spread carrier kept one, and takes that change from a state without it. DD-RSH-CAM wasn't run in that cell, and its energies at those charges are given the same changes. Any other charge takes the change of the nearest one that was repeated.", "As the Fermi level rises through the gap, the defect's charge goes from 0 to −1. (0/−1) lies 0.98 eV above the valence-band top and 0.16 eV below the conduction-band bottom. No positive state was found to be stable in the gap.", "Counting from the valence-band top, the study from r²SCAN+rVV10's energies, in HSE06's gap of 1.2 eV, has (0/−1) at 0.97 eV. That puts (0/−1) 0.22 eV below HSE06's conduction-band bottom.", "At a charge of −1, with one unpaired electron and 53% of the atoms' spin on one Si and two Mo, it has 3 Mo at 2.47 Å, where Te had 3 Mo at 2.71 Å, and lies 0.3 Å off the site. At a charge of 0, it has 3 Mo at 2.46 Å and 1 Te at 2.62 Å, where Te had 3 Mo at 2.71 Å, and lies 0.8 Å off the site.", "The defect's own relaxation in DD-RSH-CAM gained 0.00 eV at 0, 0.00 eV at −1 and 0.00 eV at −2.", "At a charge of −1 the defect can capture a hole from the valence-band top, which frees 0.98 eV. The atoms then move, by 6.6 amu^½ Å in mass-weighted distance, and give 0.43 eV to phonons, so the emission peaks at 0.55 eV. By the forces that set off that motion, the phonons' mean energy is 21 meV, and so the Huang–Rhys factor is 21. That makes the band 0.22 eV wide at half its height in the cold, and 0.36 eV at 300 K. The two states' parabolas cross 0.17 eV up, which is the classical barrier to capture without light. Any error in DD-RSH-CAM's gap passes into these energies. Stiff modes rule the phonons' mean energy, so the Huang–Rhys factor is a lower bound. This hybrid's light, as it's calculated here, wasn't checked against measurement."]}, "run_times": ["HSE06 single point, with a search for lower states, in our DFT code, 2 runs (54 atoms): 344 to 388 s each on 8 vCPUs (AMD EPYC, Intel Xeon).", "HSE06 relaxation, with a search for lower states, in our DFT code, 4 runs (54 atoms): 198 to 3,358 s each on 8 vCPUs (AMD EPYC, Intel Xeon).", "HSE06 band edges of the host in our DFT code (6 atoms): 5 s on 16 vCPUs (AMD EPYC).", "HSE06 relaxation of the host's own cell in our DFT code (6 atoms): 12 s on 8 vCPUs (AMD EPYC).", "HSE06 band edges of the host in our DFT code (6 atoms): 23 s on 8 vCPUs (Intel Xeon).", "DD-RSH-CAM single point, with a search for lower states, in our DFT code (54 atoms): 519 s on 8 vCPUs (AMD EPYC).", "DD-RSH-CAM relaxation, with a search for lower states, in our DFT code, 4 runs (54 atoms): 305 to 2,218 s each on 8 vCPUs (AMD EPYC, Intel Xeon).", "DD-RSH-CAM band edges of the host in our DFT code (6 atoms): 8 s on 16 vCPUs (AMD EPYC).", "DD-RSH-CAM relaxation of the host's own cell in our DFT code (6 atoms): 12 s on 8 vCPUs (AMD EPYC).", "DD-RSH-CAM band edges of the host in our DFT code (6 atoms): 22 s on 8 vCPUs (Intel Xeon).", "DD-RSH-CAM single point, with a search for lower states, in our DFT code (54 atoms): 13 s on one H100.", "HSE06 single point of a reference in our DFT code, 2 runs (2 to 3 atoms): 7 to 22 s each on 8 vCPUs (AMD EPYC).", "r²SCAN+rVV10 single point, with a search for lower states, in our DFT code, 3 runs (54 atoms): 200 to 477 s each on 8 vCPUs (AMD EPYC, Intel Xeon).", "r²SCAN+rVV10 single point of a reference in our DFT code, 2 runs (2 to 3 atoms): 3 to 18 s each on 8 vCPUs (AMD EPYC, Intel Xeon)."]}